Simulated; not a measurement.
{"formula": "BaSnF4", "space_group": "P4/nmm", "property": "point defect", "of": {"defect": "F vacancy", "site": ["F", "2c", 0.25, 0.25, 0.8116]}, "method": {"name": "DD-RSH-CAM supercell at one k-point, with the atoms held where r²SCAN+rVV10 left them after a search in PBEsol, and corrected for its size", "program": "VASP 6.6.1, with our DFT code for the band gap and the permittivities, and pydefect 0.10.1 for the correction", "known_error": "Seven anion vacancies' levels were 0.2 eV from measured ones on average."}, "notes": ["The remaining notes are on the crystal's structure and ground state.", "The gap of a halide in r²SCAN+rVV10 is typically 25 to 35% too narrow, by our tests."], "caution": "Some of these results are doubtful; see the notes after them.", "structure": {"origin_choice": 2, "cell": {"a": 4.307, "c": 10.822}, "sites": [["Ba", "2c", 0.25, 0.25, 0.1367], ["Sn", "2c", 0.25, 0.25, 0.6199], ["F", "2a", 0.75, 0.25, 0], ["F", "2c", 0.25, 0.25, 0.8116], ["F", "4f", 0.75, 0.25, 0.3186]], "relaxed_in": "r²SCAN+rVV10", "starting_structure": "a calculated one from the Materials Project"}, "values": {"host_band_gap_eV": 5.76, "stable_charges": [1, 0, -1], "transition_levels": [{"charges": "+1/0", "above_valence_band_eV": 4.62, "below_conduction_band_eV": 1.14}, {"charges": "0/-1", "above_valence_band_eV": 5.11, "below_conduction_band_eV": 0.64}]}, "ground_state": {"method": "r²SCAN+rVV10", "program": "our DFT code", "energy_above_hull_meV_per_atom": 0, "magnetic_order": "none"}, "notes_on_the_results": {"notes": ["Charges from +1 to −1 were calculated, in a supercell of 60 atoms whose images lie 9.6 Å apart. There, at one mean-value k-point, away from Γ, VASP relaxed seven defect structures with PBEsol, and then, with r²SCAN+rVV10, the best at each charge that the defect held. A relaxation stops, often at its first step in the second functional, once it is predicted to gain under 4 meV more in the first or 8 meV in the second, and that gain is counted. One that runs out of steps may have up to 50 meV left. The size correction (after Kumagai and Oba) uses a static permittivity of 8 to 34 by axis. Of three sites it is on the one that is lowest at a charge of +1, by 0.13 and 0.45 eV in PBEsol. Its other charges were started only there, and on another site its levels may differ.", "VASP then ran DD-RSH-CAM on three of the defect's structures and on the perfect cell, with the atoms held. Those are the states that were stable in r²SCAN or might become so, and the hybrid hasn't tested any other charge. The valence-band top is the perfect cell's highest level, moved by r²SCAN's step from its k-point to the true top, and the gap of 5.8 eV is DD-RSH-CAM's by our DFT code. These values leave out spin–orbit coupling, which narrows the ground state's gap by 0.02 eV. DD-RSH-CAM's share of exact exchange falls from 100% at short range to 32% at long range, which is the inverse of the crystal's electronic permittivity, and is half way between at 0.4 Å.", "As the Fermi level rises through the gap, the defect's charge goes from +1 to 0, then −1. (+1/0) lies 4.62 eV above the valence-band top and 1.14 eV below the conduction-band bottom. (0/−1) lies 5.11 eV above the valence-band top and 0.64 eV below the conduction-band bottom.", "Counting from the valence-band top, the study from r²SCAN+rVV10's energies, in HSE06's gap of 4.4 eV, has (+1/0) at 3.50 eV; (0/−1) at 4.22 eV. That puts (+1/0) 0.91 eV and (0/−1) 0.18 eV below HSE06's conduction-band bottom.", "At a charge of +1, its nearest Sn (at first 2.07 Å away) moves about 0.3 Å outwards. At a charge of 0, with one unpaired electron and 65% of the atoms' spin on two Sn, one F atom nearby moves 2.0 Å, into the empty site (so that the vacancy is then on that atom's site), and then has 1 Sn at 2.08 Å and 2 Ba at 2.75 to 2.78 Å. At a charge of −1, its nearest Sn (at first 2.07 Å away) moves about 0.3 Å inwards.", "At a charge of −1, DD-RSH-CAM leaves a force of 1.0 eV/Å, net of any in the perfect cell, on an atom, so that state might gain up to some tenths of an eV by relaxing.", "At a charge of 0 the vacancy has moved from the site that is named to a neighbouring one, which may be of another kind. Only the nearest neighbours are listed, so longer bonds may be left out.", "In the study in r²SCAN, the last electron at a charge of −1 is bound hardly more deeply, if at all, than one that traps itself in the perfect crystal, which gains 0.48 eV with its self-interaction avoided. So it may belong or pass to the host, and that charge may not be stable. In our tests on seven alkali halides, DD-RSH-CAM's gap was within 0.45 eV of the measured one in five, and 0.8 and 1.3 eV too wide in the two fluorides. So this gap may be too wide, and levels may lie nearer one edge or both than is given."]}, "run_times": {"this_property": ["Our DFT code, r²SCAN DFPT permittivity and Born charges with their ground state (12 atoms, 64 k-points, further k-points of its own for the field's response): 11 s on 16 vCPUs (AMD EPYC).", "Our DFT code, RPA@r²SCAN dielectric matrix at one q-point with its ground state (12 atoms, 4 k-points, 837 empty bands, 150 eV screening cutoff): 16 s on 16 vCPUs (AMD EPYC).", "Our DFT code, DD-RSH-CAM single point (12 atoms, 36 k-points): 28 s on 16 vCPUs (AMD EPYC).", "Our DFT code, DD-RSH-CAM's screened stand-in single point with band energies (12 atoms, 36 k-points, bands at 3 k-points): 60 s on 16 vCPUs (AMD EPYC).", "Our DFT code, r²SCAN single point, 2 runs (12 atoms): 11 s (64 k-points) and 20 s (196 k-points) on 4 vCPUs (AMD EPYC).", "Our DFT code, r²SCAN single point with band energies, 5 runs (12 atoms): from 8 s (64 k-points, bands at 4 k-points) to 13 s (64 k-points, bands at 42 k-points) on 4 vCPUs (AMD EPYC), summing to 50 s.", "Our DFT code, HSE06 single point with band energies (12 atoms, 36 k-points, bands at 3 k-points): 40 s on 16 vCPUs (AMD EPYC).", "Our DFT code, r²SCAN DFPT Γ-point phonons, permittivity and Born charges with their ground state (12 atoms, 64 k-points, further k-points of its own for the field's response): 21 s on 16 vCPUs (AMD EPYC).", "pydefect, finite-size charge corrections, 8 runs: 2 to 3 s each on 4 vCPUs, summing to 17 s.", "Its runs, timed or not, include those on the perfect crystal, and the semilocal search for the defect's structures."]}}